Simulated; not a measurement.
{"formula": "Pb3Si2O7", "space_group": "R-3c", "property": "band gap under pressure", "method": {"name": "r²SCAN, from cells of slightly less and more volume with the shape and atoms relaxed, at 0 K", "program": "dft", "known_error": "In our tests of r²SCAN on nine mostly stiff crystals without moments, the gap's dE/d ln V was on average 1.0 eV from the measured one and its dE/dP 7 meV per GPa, though a soft crystal's error per GPa can be many times that."}, "notes": ["The slopes leave out spin–orbit coupling, which can change them.", "The remaining notes are on the crystal's structure and ground state.", "The gap in r²SCAN is typically 20 to 30% too narrow, by our tests."], "values": {"gap_slope_with_pressure_meV_per_GPa": -367, "gap_slope_with_log_volume_eV": 8.19, "least_direct_gap_slope_with_log_volume_eV": 8.19, "hydrostatic_bulk_modulus_GPa": 22.3}, "structure": {"cell": {"a": 10.263, "c": 38.479}, "sites": [["Pb", "6a", 0, 0, 0.25], ["Pb", "12c", 0, 0, 0.1588], ["Pb", "36f", 0.0344, 0.2775, 0.4621], ["Si", "36f", 0.0037, 0.4026, 0.5485], ["O", "18e", 0.377, 0, 0.25], ["O", "36f", 0.0414, 0.1992, 0.2068], ["O", "36f", 0.0385, 0.468, 0.0591], ["O", "36f", 0.0359, 0.2645, 0.6502]], "relaxed_in": "r²SCAN", "starting_structure": "a measured one from the Crystallography Open Database"}, "ground_state": {"method": "r²SCAN", "program": "dft", "energy_above_hull_meV_per_atom": 0, "band_gap_eV": 3.11, "band_gap_with_spin_orbit_eV": 3.03, "magnetic_order": "none"}, "notes_on_the_results": {"notes": ["With 2% less and more volume (steps of 0.02 in ln V), and the shape and atoms relaxed, the pressure changes by +0.51 and −0.38 GPa, which is a bulk modulus of 22.3 GPa. Each 1% of volume changes a by 0.56% and c by −0.13%.", "The r²SCAN gap changes by −166 meV when squeezed and by +162 meV when stretched, so dE/d ln V is 8.19 eV and dE/dP is −367.4 meV per GPa.", "The gap stays direct, so the least direct gap has nearly the same slope."]}, "run_times": {"this_property": ["r²SCAN relaxation in a fixed cell, 7 runs (72 atoms, 49 k-points): from 14 s (1 step) to 2.6 min (7 steps) on 16 vCPUs, summing to 8.4 min.", "r²SCAN single point with band energies, 3 runs (72 atoms, 16 k-points, bands at 23 k-points): 16 to 52 s each on 16 vCPUs, summing to 85 s.", "Together these used 2.6 vCPU-hours."]}}